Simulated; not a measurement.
{"molecule": "Pt(NH2)(acac)", "what": "The cross section and rate for the ionisation of (acetylacetonato)(amido)platinum by electrons, with its polarisability, in the gas", "formula": "C5H9NO2Pt", "ligands": {"NH2": "amido", "acac": "acetylacetonato"}, "about": "Each species is calculated as one molecule in vacuum, in its lowest form found. Molecules are chosen to fill series, and some have never been made.", "series": ["The ions of M(NH2)(acac), in the gas", "The ions of Pt(acac)X, in the gas"], "method": {"structure": "The lowest form found of the neutral, a singlet, from starts that the learned potential OrbMol-v2 proposed. It was relaxed in ωB97X-D3(BJ), in PySCF.", "cross_section": "The binary-encounter-Bethe (BEB) model of Kim and Rudd (Phys. Rev. A 50, 3954), a formula with no fitted constant, on the binding and kinetic energies of Hartree–Fock orbitals from PySCF 2.15.1. Those are in def2-TZVP. The level with the largest share (95%) of the orbital that ωB97X-D3(BJ)'s ion lacks is moved to ωB97M-V's vertical ionisation energy, as is any that lies above that, and the others keep Hartree–Fock's energies, which are often too deep. The rates depend strongly on those levels, so they're rougher than the peak. It's the total over all the ions that a collision gives, but leaves out excitation followed by autoionisation. Orbitals of like energies are listed together. Atoms beyond Ne have that basis uncontracted, and SBKJC core potentials, after Huo and Kim (Chem. Phys. Lett. 319, 576). Ionisation from those cores is left out.", "on_G₀W₀'s_levels": "The same sum, on ωB97X-D3(BJ)'s orbitals in that basis, with their binding energies from PySCF's G₀W₀ (density-fitted, by analytic continuation), and with no level moved. Each estimates a band of the photoelectron spectrum, without spin–orbit coupling, though beyond about 20 eV a real band often breaks up into satellites. Levels that DFT puts deeper than 40 eV only keep DFT's energies, and are marked so. A level's make-up is Löwdin's, in the free atoms' orbitals.", "dipole_and_polarisability": "ωB97M-V without its VV10 term, in PySCF, with all electrons in x2c-TZVPPall and diffuse functions. The polarisability is the electronic part alone, from the dipole in small static fields."}, "checks_against_measurements": ["On 1 measured peak cross section of a transition metal's compound, BEB on Hartree–Fock's levels is off by 0.30 Å² (2.0%), but that is too few to judge. BEB on G₀W₀'s levels is off by 9.7%.", "The rates, and the cross sections away from the peak, aren't checked.", "On 23 measured first photoelectron bands of transition metals' compounds (mostly closed shells), G₀W₀ is off by a mean of 0.25 eV (2.6%) and at most 0.7 eV, which passes the limit of 5% that was set beforehand. Their deeper levels aren't checked.", "On 16 measured polarisabilities (of hydrides, halides, three metallocenes and OsO4), ωB97M-V is off by a mean of 0.31 Å³ (3.6%), which passes the limit of 6% that was set beforehand, as do its trends. It had no case like this one, so this counts as unchecked."], "doubts": ["Some of these results are doubtful; see the notes after them."], "vertical_ionisation_energy_eV": {"ωB97M-V": 7.89, "PBE0-D3(BJ)": 7.74, "r²SCAN-D4": 7.66, "B2GP-PLYP-D3(BJ)": 7.99}, "Hartree–Fock_orbitals_[binding_eV,kinetic_eV,electrons]": [[9.2, 43.6, 2], [9.4, 51.2, 2, "moved to the ionisation energy"], [10.6, 44.3, 2], [11.1, 65.9, 4], [11.4, 59.3, 2], [12.6, 53.3, 2], [13.1, 56.1, 2], [14.5, 46.2, 2], [14.8, 38.4, 2], [15.0, 33.0, 2], [15.5, 28.9, 2], [15.8, 41.6, 2], [16.4, 33.3, 2], [16.6, 46.8, 4], [17.0, 33.8, 2], [17.7, 36.9, 2], [18.6, 39.5, 2], [19.1, 49.5, 2], [20.6, 52.7, 2], [22.2, 47.9, 2], [26.3, 37.6, 2], [27.8, 40.3, 2], [29.2, 45.2, 2], [30.0, 51.0, 2], [37.8, 70.4, 4], [71.0, 64.1, 6], [121.1, 49.1, 2], [306.8, 435.9, 10], [423.1, 602.0, 2], [559.6, 794.4, 4]], "BEB_cross_section_Å²": {"8 eV": 0.0171, "10 eV": 0.459, "12 eV": 1.33, "15 eV": 3.23, "20 eV": 7.47, "30 eV": 14.3, "50 eV": 20.5, "70 eV": 22.1, "100 eV": 22.0, "200 eV": 18.1, "500 eV": 11.0, "1000 eV": 6.72}, "its_peak": {"eV": 82, "Å²": 22.3}, "BEB_rate_coefficient_for_Maxwellian_electrons_m³_per_s": {"kT = 2 eV": {"value": 7.3e-16, "with_the_methods'_highest_and_lowest_ionisation_energies": [7e-16, 7.9e-16]}, "kT = 3 eV": {"value": 4.9e-15, "with_the_methods'_highest_and_lowest_ionisation_energies": [4.8e-15, 5.1e-15]}, "kT = 5 eV": {"value": 2.9e-14, "with_the_methods'_highest_and_lowest_ionisation_energies": [2.9e-14, 3e-14]}, "kT = 10 eV": {"value": 1.5e-13, "with_the_methods'_highest_and_lowest_ionisation_energies": [1.5e-13, 1.5e-13]}}, "on_G₀W₀'s_levels": {"G₀W₀_levels_[binding_eV,kinetic_eV,electrons,make-up]": [[8.1, 51.2, 2, "53% Pt 5d, 25% Pt 6s"], [8.3, 55.4, 2, "35% C 2p, 31% Pt 5d"], [8.7, 64.2, 4, "89% Pt 5d"], [9.6, 51.0, 2, "57% Pt 5d, 33% C 2p"], [9.7, 52.4, 2, "52% N 2p, 33% O 2p"], [11.3, 51.6, 2, "27% N 2p, 24% C 2p"], [11.4, 57.9, 2, "62% O 2p"], [12.8, 47.8, 2, "49% O 2p, 27% C 2p"], [13.4, 38.8, 2, "40% C 2p, 30% O 2p"], [13.9, 35.6, 2, "53% C 2p, 31% H 1s"], [14.3, 42.8, 2, "46% C 2p, 21% H 1s"], [14.5, 30.1, 2, "56% C 2p, 35% H 1s"], [14.7, 45.6, 2, "52% C 2p, 33% O 2p"], [14.8, 46.9, 2, "47% N 2p, 23% Pt 5d"], [15.1, 32.6, 2, "54% C 2p, 20% H 1s"], [15.4, 33.1, 2, "57% C 2p, 24% O 2p"], [16.4, 37.2, 2, "62% N 2p, 28% H 1s"], [16.5, 38.2, 2, "45% C 2p, 20% O 2p"], [16.9, 50.0, 2, "40% O 2p, 39% C 2p"], [18.1, 53.2, 2, "46% O 2p"], [19.5, 48.6, 2, "33% C 2p, 27% C 2s"], [22.8, 38.6, 2, "43% C 2s, 30% C 2p"], [24.1, 41.3, 2, "48% C 2s, 22% C 2p"], [24.8, 46.1, 2, "54% C 2s, 22% C 2p"], [26.1, 52.2, 2, "63% N 2s, 28% H 1s"], [31.8, 71.2, 4, "58% O 2s"], [62.7, 64.6, 4, "100% Pt 5p", "DFT's"], [63.7, 64.4, 2, "98% Pt 5p", "DFT's"], [108.9, 50.3, 2, "99% Pt 5s", "DFT's"], [280.6, 435.4, 10, "99% C 1s", "DFT's"], [392.4, 601.5, 2, "100% N 1s", "DFT's"], [523.5, 793.8, 4, "100% O 1s", "DFT's"]], "BEB_cross_section_Å²": {"10 eV": 0.922, "12 eV": 2.5, "15 eV": 5.24, "20 eV": 10.8, "30 eV": 18.7, "50 eV": 25.3, "70 eV": 26.8, "100 eV": 26.3, "200 eV": 21.3, "500 eV": 12.7, "1000 eV": 7.75}, "its_peak": {"eV": 76, "Å²": 26.9}, "BEB_rate_coefficient_for_Maxwellian_electrons_m³_per_s": {"kT = 2 eV": 1.3e-15, "kT = 3 eV": 7.9e-15, "kT = 5 eV": 4.3e-14, "kT = 10 eV": 2e-13}, "agreement": "Its first level, at 8.05 eV, is 1% above ωB97M-V's vertical ionisation energy without its spin–orbit shift. Its peak is 21% above that on Hartree–Fock's levels, and its rate at kT = 3 eV is 61% above theirs."}, "in_ωB97M-V": {"dipole_moment_D": 1.79, "mean_polarisability_Å³": 18.4}, "atoms_in_ωB97X-D3(BJ)_Å": "Pt 0.000 0.000 0.000; N -1.184 1.174 -0.840; H -2.153 1.308 -0.576; H -0.949 1.773 -1.622; C 2.897 -0.351 3.173; C 2.058 -0.806 2.007; O 1.294 0.097 1.533; C 2.156 -2.120 1.534; C 1.401 -2.597 0.456; C 1.550 -4.025 -0.005; O 0.555 -1.919 -0.213; H 3.543 -1.152 3.557; H 3.517 0.503 2.859; H 2.234 0.004 3.977; H 2.850 -2.800 2.026; H 0.575 -4.530 0.069; H 1.844 -4.032 -1.066; H 2.293 -4.575 0.585", "notes_on_the_results": {"doubts": ["In the reference determinant of B2GP-PLYP-D3(BJ), Pt(NH2)(acac)⁺ at the neutral's structure is a mixture of spins (⟨S²⟩ is 0.90, against 0.75 for a pure doublet), which makes B2GP-PLYP-D3(BJ) less sure."]}, "run_times": ["ωB97X-D3(BJ) relaxations of a neutral species, with its vibrations, and its single points in four functionals and with spin–orbit coupling, and its ions at that structure, its Hartree–Fock orbitals and its dipole in small fields, in PySCF (18 atoms): 1,988 s on 8 vCPUs (AMD EPYC).", "ωB97X-D3(BJ) single points of a neutral and its cation, with the neutral's Hartree–Fock orbitals and G0W0 levels, in PySCF (18 atoms): 202 s on 8 vCPUs (AMD EPYC)."]}